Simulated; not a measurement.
{"material": "amorphous La₀.₆Zr₀.₄O₁.₇ on Si", "family": "amorphous insulators on silicon, germanium and other cubic channels", "design": {"channel": "Si", "host": "La", "guest": "Zr", "share": 0.4, "nitrogen": 0}, "what": "one cell of amorphous La₀.₆Zr₀.₄O₁.₇", "formula": "La22Zr15O63", "method": "Quenched from the melt with the learned potential PET-MAD, which also gave the vibrations, and relaxed with its cell in r²SCAN (our DFT code). The gap with vibrations is from one snapshot, so its difference from the gap at rest is noisy. A gap is at Γ. It passes over one filled level for every 20 anions, and up to as many empty ones that are spread over fewer than ten atoms. The optical permittivity is from r²SCAN in VASP.", "check_against_measurements": {"summary": "This method failed its check, against internal photoemission from one group on 12 channels and photoemission from seven groups on silicon. Between channels, a change in the insulator's conduction edge over the channel's valence edge was 0.68 eV off (root mean square), where 0.5 was allowed and predicting no change gives 0.70. A change of insulator was 0.69 eV off for electrons, against 0.64, and 0.87 for holes, against 0.92. Without silica, both were about twice as far off as predicting no change. Against internal photoemission, the conduction edges of insulators other than silica lay 0.5 eV too low on silicon, on average, and 0.5 eV too high on germanium. Barriers for holes were 0.7 eV too high on average, and Al₂O₃'s and HfO₂'s on silicon 0.9 to 2.3 eV too high. Nine of the alloy channels weren't compared, SiGe among them. The channel's gap, which the barrier for electrons subtracts, is unchecked, as are the density, the permittivity and the bonds.", "properties": {}}, "caveats": ["By our own rule, a cell is partly crystallised if its cations' strongest Bragg peak is over half a perfect crystal's. Glassy ones have 0.15 to 0.4 of it, and some lie between.", "The hybrid's gaps of these glasses can miss those of real films by about 2 eV either way. Silica's is 9.9 eV against a measured 8.9 (Afanas'ev and Stesmans, 2000)."], "quench_ps": 13.8, "partly_crystallised": false, "density_g_cm3": 5.762, "optical_permittivity_zz": 4.303, "gap_ev": {"r2scan": 4.214, "hse06": 5.224, "dielectric_dependent_pbe0": 5.816, "dielectric_dependent_pbe0_with_vibrations": 5.609}, "cations": {"La": {"anions_around": 7.0, "median_bond_angstrom": 2.497}, "Zr": {"anions_around": 6.0, "median_bond_angstrom": 2.101}}, "largest_force_left_ev_angstrom": 0.049, "structure_from_learned_potential": {"lattice_angstrom": [[11.601, 0.0, 0.0], [0.0, 11.601, 0.0], [0.0, 0.0, 11.601]], "sites_fractional": [["Zr", 0.5938, 0.4616, 0.4716], ["Zr", 0.3004, 0.0848, 0.6951], ["O", 0.4393, 0.3999, 0.5552], ["La", 0.7496, 0.8447, 0.8251], ["La", 0.0948, 0.8614, 0.8424], ["O", 0.5223, 0.8708, 0.3356], ["Zr", 0.9236, 0.9497, 0.2896], ["La", 0.9009, 0.0279, 0.6216], ["O", 0.404, 0.2615, 0.3425], ["O", 0.7509, 0.7089, 0.2441], ["Zr", 0.4102, 0.3561, 0.7604], ["O", 0.3226, 0.1182, 0.5229], ["O", 0.5645, 0.3918, 0.8415], ["La", 0.9262, 0.0782, 0.0043], ["O", 0.7943, 0.0199, 0.39], ["O", 0.6993, 0.7677, 0.9939], ["O", 0.4997, 0.2131, 0.6821], ["Zr", 0.0411, 0.2645, 0.2379], ["O", 0.2709, 0.7587, 0.2154], ["O", 0.7497, 0.6369, 0.7862], ["La", 0.127, 0.6065, 0.2384], ["La", 0.5803, 0.2553, 0.0172], ["O", 0.7002, 0.0238, 0.6672], ["O", 0.9115, 0.9898, 0.8184], ["O", 0.8962, 0.2452, 0.1405], ["O", 0.3292, 0.3636, 0.9219], ["O", 0.0377, 0.773, 0.6592], ["O", 0.8824, 0.6046, 0.577], ["La", 0.4231, 0.6991, 0.3671], ["O", 0.4066, 0.2266, 0.1027], ["Zr", 0.3725, 0.9651, 0.9506], ["O", 0.5358, 0.9386, 0.8787], ["La", 0.7155, 0.1898, 0.3256], ["O", 0.5771, 0.4335, 0.1066], ["La", 0.619, 0.577, 0.9362], ["La", 0.4056, 0.7702, 0.7197], ["Zr", 0.2531, 0.221, 0.0023], ["Zr", 0.5655, 0.0666, 0.7656], ["O", 0.8743, 0.3908, 0.8333], ["La", 0.2468, 0.5207, 0.5476], ["O", 0.0028, 0.9208, 0.4542], ["O", 0.1681, 0.6677, 0.8242], ["Zr", 0.2437, 0.5358, 0.8998], ["La", 0.6181, 0.9193, 0.5046], ["La", 0.4254, 0.0708, 0.2469], ["La", 0.9381, 0.4233, 0.0251], ["O", 0.2478, 0.986, 0.2944], ["O", 0.895, 0.2239, 0.634], ["O", 0.5271, 0.6709, 0.1515], ["O", 0.3851, 0.1266, 0.8694], ["O", 0.4287, 0.6733, 0.9098], ["O", 0.0569, 0.6196, 0.4321], ["O", 0.5934, 0.6452, 0.4881], ["O", 0.1292, 0.063, 0.6562], ["O", 0.2813, 0.5302, 0.347], ["O", 0.7396, 0.4572, 0.352], ["O", 0.6761, 0.1637, 0.866], ["Zr", 0.378, 0.7187, 0.0732], ["La", 0.1488, 0.0726, 0.4418], ["O", 0.0909, 0.1919, 0.9363], ["O", 0.2651, 0.2595, 0.7135], ["Zr", 0.1756, 0.9054, 0.1539], ["O", 0.2632, 0.0517, 0.0654], ["O", 0.8302, 0.9435, 0.1433], ["O", 0.6013, 0.7822, 0.6818], ["O", 0.3361, 0.6979, 0.5484], ["Zr", 0.7143, 0.6579, 0.6148], ["O", 0.4541, 0.9808, 0.65], ["O", 0.0315, 0.0707, 0.2409], ["O", 0.6188, 0.1206, 0.1733], ["O", 0.0679, 0.4461, 0.6204], ["O", 0.6366, 0.2893, 0.4865], ["O", 0.2865, 0.5645, 0.0739], ["O", 0.778, 0.5415, 0.0723], ["O", 0.8031, 0.8137, 0.5579], ["O", 0.5555, 0.0952, 0.4142], ["O", 0.5197, 0.5142, 0.3197], ["O", 0.0267, 0.5918, 0.0649], ["La", 0.9404, 0.4441, 0.4611], ["La", 0.6356, 0.8642, 0.1624], ["O", 0.4461, 0.8973, 0.0958], ["O", 0.0311, 0.8138, 0.2351], ["O", 0.046, 0.9294, 0.0316], ["O", 0.1843, 0.3011, 0.1446], ["La", 0.0603, 0.2847, 0.7445], ["O", 0.6919, 0.4797, 0.6146], ["La", 0.7296, 0.3092, 0.7185], ["La", 0.9719, 0.5884, 0.7711], ["Zr", 0.9703, 0.7502, 0.5138], ["La", 0.8912, 0.7345, 0.08], ["O", 0.3361, 0.5121, 0.7436], ["O", 0.9271, 0.7524, 0.8832], ["O", 0.0018, 0.431, 0.2617], ["O", 0.0435, 0.2476, 0.4081], ["La", 0.3828, 0.4099, 0.2074], ["O", 0.2533, 0.8334, 0.001], ["O", 0.2876, 0.9293, 0.7953], ["Zr", 0.6724, 0.5549, 0.2196], ["Zr", 0.4658, 0.2218, 0.4985], ["O", 0.0996, 0.4457, 0.88]]}, "structure_after_r2scan": {"lattice_angstrom": [[11.531, -0.046, 0.122], [-0.046, 11.576, 0.049], [0.122, 0.049, 11.729]], "sites_fractional": [["Zr", 0.6002, 0.4584, 0.466], ["Zr", 0.2997, 0.0856, 0.6957], ["O", 0.444, 0.3997, 0.5549], ["La", 0.7486, 0.8421, 0.8207], ["La", 0.0925, 0.8645, 0.8429], ["O", 0.526, 0.8681, 0.3358], ["Zr", 0.9221, 0.9501, 0.295], ["La", 0.9033, 0.0336, 0.6228], ["O", 0.3947, 0.2594, 0.3455], ["O", 0.7457, 0.7049, 0.2385], ["Zr", 0.4126, 0.3579, 0.7565], ["O", 0.3221, 0.1171, 0.5271], ["O", 0.5659, 0.3963, 0.836], ["La", 0.923, 0.0778, 0.0091], ["O", 0.7949, 0.0243, 0.396], ["O", 0.699, 0.7707, 0.9914], ["O", 0.4991, 0.2126, 0.6789], ["Zr", 0.0373, 0.266, 0.2418], ["O", 0.2695, 0.7598, 0.216], ["O", 0.7469, 0.6304, 0.7818], ["La", 0.1248, 0.6066, 0.244], ["La", 0.5727, 0.2551, 0.012], ["O", 0.7018, 0.0192, 0.669], ["O", 0.9094, 0.9917, 0.8211], ["O", 0.8926, 0.2459, 0.1468], ["O", 0.3324, 0.3652, 0.9204], ["O", 0.037, 0.7803, 0.6616], ["O", 0.8905, 0.6072, 0.5827], ["La", 0.4265, 0.6961, 0.3665], ["O", 0.3999, 0.2274, 0.1058], ["Zr", 0.3715, 0.9658, 0.9505], ["O", 0.5343, 0.9351, 0.8748], ["La", 0.7182, 0.1905, 0.3152], ["O", 0.5749, 0.4325, 0.1023], ["La", 0.6174, 0.5771, 0.9374], ["La", 0.4015, 0.7666, 0.7202], ["Zr", 0.2508, 0.2237, 0.0036], ["Zr", 0.5643, 0.0664, 0.7646], ["O", 0.8776, 0.3889, 0.8382], ["La", 0.2488, 0.5205, 0.5472], ["O", 0.0049, 0.9252, 0.4564], ["O", 0.1762, 0.6718, 0.8202], ["Zr", 0.2503, 0.54, 0.8992], ["La", 0.6187, 0.9211, 0.5049], ["La", 0.4262, 0.0715, 0.2469], ["La", 0.9437, 0.4233, 0.0275], ["O", 0.2449, 0.9875, 0.291], ["O", 0.8974, 0.2296, 0.6363], ["O", 0.5228, 0.6686, 0.1485], ["O", 0.3921, 0.1278, 0.8719], ["O", 0.4229, 0.668, 0.9113], ["O", 0.0622, 0.6203, 0.4376], ["O", 0.594, 0.6385, 0.4903], ["O", 0.1279, 0.0646, 0.6599], ["O", 0.2829, 0.5304, 0.3476], ["O", 0.7417, 0.4507, 0.3409], ["O", 0.6735, 0.1648, 0.8631], ["Zr", 0.3742, 0.7186, 0.0744], ["La", 0.1515, 0.0755, 0.4412], ["O", 0.0863, 0.1971, 0.9418], ["O", 0.2657, 0.2585, 0.7209], ["Zr", 0.1728, 0.9061, 0.1545], ["O", 0.2572, 0.0529, 0.0607], ["O", 0.827, 0.9478, 0.1522], ["O", 0.5999, 0.7757, 0.6805], ["O", 0.3372, 0.6999, 0.5477], ["Zr", 0.7167, 0.6548, 0.612], ["O", 0.4561, 0.9806, 0.6496], ["O", 0.0301, 0.071, 0.2413], ["O", 0.6176, 0.1233, 0.1657], ["O", 0.0703, 0.4445, 0.6218], ["O", 0.6374, 0.2851, 0.4764], ["O", 0.2832, 0.5635, 0.0754], ["O", 0.7793, 0.5405, 0.0665], ["O", 0.803, 0.8088, 0.5511], ["O", 0.5514, 0.0933, 0.4093], ["O", 0.5223, 0.5111, 0.3185], ["O", 0.0255, 0.5928, 0.0727], ["La", 0.937, 0.4397, 0.4708], ["La", 0.633, 0.8627, 0.1607], ["O", 0.4439, 0.8996, 0.095], ["O", 0.0282, 0.8137, 0.2395], ["O", 0.0407, 0.9257, 0.034], ["O", 0.1787, 0.3042, 0.143], ["La", 0.0601, 0.2861, 0.7501], ["O", 0.7144, 0.4728, 0.5953], ["La", 0.734, 0.3148, 0.7238], ["La", 0.9754, 0.5895, 0.7709], ["Zr", 0.9763, 0.7524, 0.5163], ["La", 0.8923, 0.7366, 0.0793], ["O", 0.3401, 0.5146, 0.7403], ["O", 0.9268, 0.748, 0.8828], ["O", 0.0007, 0.4308, 0.2715], ["O", 0.0399, 0.244, 0.41], ["La", 0.3802, 0.4103, 0.2088], ["O", 0.2514, 0.8336, 0.0027], ["O", 0.2871, 0.9323, 0.7975], ["Zr", 0.6733, 0.5493, 0.2138], ["Zr", 0.4667, 0.221, 0.4951], ["O", 0.1028, 0.4512, 0.8809]]}, "run_times": ["r²SCAN and HSE06 on the channel's crystal in our DFT code (8 atoms): 26 s on 16 vCPUs (Intel Xeon).", "melt, quench and vibrations of the glass with PET-MAD, 6 runs (100 atoms): 2,197 to 2,716 s each on 4 vCPUs (AMD EPYC).", "r²SCAN relaxation of the glass in our DFT code, 6 runs (100 atoms): 167 to 1,066 s each on 16 vCPUs (AMD EPYC, Intel Xeon).", "levels of the glass in our DFT code, once with HSE06 and twice with dielectric-dependent PBE0, 6 runs (100 atoms): 274 to 711 s each on 16 vCPUs (AMD EPYC, Intel Xeon).", "melt and quench of the insulator on the channel with PET-MAD, 10 runs (212 atoms): 546 to 983 s each on 16 vCPUs (AMD EPYC, Intel Xeon).", "r²SCAN relaxation of the stack in our DFT code, 10 runs (212 atoms): 111 to 246 s each on 16 vCPUs (AMD EPYC, Intel Xeon)."]}